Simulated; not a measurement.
{"formula": "GaNb3O9", "space_group": "Pmc2_1", "property": "Bader charges", "method": {"name": "r²SCAN, with Bader's analysis of the density", "program": "our DFT code", "known_error": "In our tests on over 100 crystals, our DFT code's and VASP's mean charges of an element differed by 0.01 e in the median, and by about 0.3 e at most, in perchlorates, where our DFT code's match a calculation with all the electrons."}, "notes": ["Sites are numbered by element in the order of the structure's list, and are given only where an element's atoms differ by 0.05 e or more.", "A Bader charge is not an oxidation state: in a salt it's usually smaller, and in an alloy it also counts how the atoms share the space.", "Our own script averages the atoms' charges, and gives any maximum of the density on a bond between two like atoms of a non-metal or metalloid to those atoms.", "The remaining notes are on the crystal's structure and ground state.", "In a wide-gap oxide of Ti, V, Nb, Ta, Mo or W, the gap in r²SCAN is typically 0 to 15% below the measured edge of absorption, by our tests."], "structure": {"cell": {"a": 8.649, "b": 4.851, "c": 7.482}, "sites": [["Ga", "2a", 0, 0.0274, 0], ["Nb", "2b", 0.5, 0.0114, 0.1856], ["Nb", "4c", 0.1914, 0.488, 0.7612], ["O", "2a", 0, 0.2435, 0.3108], ["O", "2a", 0, 0.2571, 0.6676], ["O", "2b", 0.5, 0.1556, 0.9682], ["O", "4c", 0.1582, 0.3023, 0.9905], ["O", "4c", 0.3234, 0.2374, 0.6535], ["O", "4c", 0.3394, 0.2557, 0.3012]], "relaxed_in": "r²SCAN", "starting_structure": "a calculated one from the Open Quantum Materials Database"}, "values": {"mean_charges_e": {"Ga": 1.98, "Nb": 2.87, "O": -1.18}, "charges_of_unlike_sites_e": {"O1": -1.31, "O2": -1.3, "O3": -1.06, "O4": -1.24, "O5": -1.13, "O6": -1.1}, "mean_basin_volumes_Å3": {"Ga": 8.6, "Nb": 9.3, "O": 13.4}}, "ground_state": {"method": "r²SCAN", "program": "our DFT code", "energy_above_hull_meV_per_atom": 90, "magnetic_order": "none"}, "notes_on_the_results": {"notes": ["The remaining notes are on the crystal's structure and ground state.", "The crystal's relaxation began in space group P2_1 with 26 atoms in the primitive cell, and ended within 0.03 Å of the higher symmetry of space group Pmc2_1."]}, "run_times": {"this_property": ["Our DFT code, r²SCAN single point with Bader charges (26 atoms, 144 k-points): 26 s on 16 vCPUs (AMD EPYC)."]}}